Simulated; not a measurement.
{"formula": "Ti6AlBi", "space_group": "Amm2", "property": "Bader charges", "method": {"name": "r²SCAN, with Bader's analysis of the density", "program": "our DFT code", "known_error": "In our tests on over 100 crystals, our DFT code's and VASP's mean charges of an element differed by 0.01 e in the median, and by about 0.3 e at most, in perchlorates, where our DFT code's match a calculation with all the electrons."}, "notes": ["Sites are numbered by element in the order of the structure's list, and are given only where an element's atoms differ by 0.05 e or more.", "A Bader charge is not an oxidation state: in a salt it's usually smaller, and in an alloy it also counts how the atoms share the space.", "Our own script averages the atoms' charges, and gives any maximum of the density on a bond between two like atoms of a non-metal or metalloid to those atoms.", "Electrons between the atoms, as in an electride, count as an atom's unless the density has a maximum there.", "The values leave out spin–orbit coupling.", "The remaining notes are on the crystal's structure and ground state.", "r²SCAN can give a metal moments that are too large, or that the real one lacks, and can choose the wrong order."], "values": {"mean_charges_e": {"Ti": 0.48, "Al": -1.25, "Bi": -1.65}, "charges_of_unlike_sites_e": {"Ti1": 0.59, "Ti2": 0.66, "Ti3": 0.36, "Ti4": 0.46}, "mean_basin_volumes_Å3": {"Ti": 14.9, "Al": 23.2, "Bi": 29.5}}, "structure": {"cell": {"a": 4.723, "b": 6.218, "c": 9.686}, "sites": [["Ti", "2a", 0, 0, 0], ["Ti", "2b", 0.5, 0, 0.2595], ["Ti", "4d", 0, 0.2386, 0.719], ["Ti", "4e", 0.5, 0.2227, 0.5352], ["Al", "2a", 0, 0, 0.458], ["Bi", "2b", 0.5, 0, 0.8011]], "relaxed_in": "r²SCAN", "starting_structure": "a calculated one from the Alexandria database"}, "ground_state": {"method": "r²SCAN", "program": "our DFT code", "energy_above_hull_meV_per_atom": 33, "magnetic_order": "antiferromagnetic"}, "run_times": {"this_property": ["Our DFT code, r²SCAN single point with Bader charges (16 atoms, 336 k-points, spin-polarised): 78 s on 16 vCPUs (AMD EPYC)."]}}